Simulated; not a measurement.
{"fragment": "AlH(N(CH3)3)", "formula": "AlC3H10N", "face": "NiAl(100)", "about": "Part of a network of reactions for the thermal atomic layer deposition of NiAl on itself. The slab was cut from the crystal at rev-vdW-DF2's lattice (a = 2.881 Å), and is 8.6 Å thick, with its lowest 57% of atoms held and Al outermost. In rev-vdW-DF2 its surface energy is 26% above that of the lowest face that was tried, (110), at chemical potentials midway between those of the film's equilibria with its two neighbouring solids. In rev-vdW-DF2's tests of this slab with Cl, CO and an adatom, a finer k-mesh than the energies' moved an energy of adsorption by up to 0.02 eV (1.4%), a wider cell (where the site was the same) by 0.007 eV (0.4%), and more held layers by 0.03 eV (1.9%), where the percentages are of those energies' mean size.", "method": "Plane-wave PAW DFT. rev-vdW-DF2 made the structures and vibrations, from starts that learned potentials proposed, and r²SCAN+rVV10, optB88-vdW and RPBE are single points on those structures. optB88-vdW is close kin to rev-vdW-DF2, so their agreement shows little, and RPBE has no dispersion, so it binds large fragments too weakly. A star marks what is adsorbed. Each fragment is alone in its cell on a clean face, where a film that grows is crowded and rough. Energies are electronic, with no zero-point energy unless they say so. The slab is Al48Ni36, with its lowest 48 atoms held, in a cell of 1.00 nm² by 27.5 Å, with a dipole correction. Its k-mesh is 2×2 shifted for structures and 3×3 shifted for energies, which are extrapolated from a Gaussian smearing of 0.2 eV. Each energy had a search for lower electronic states. rev-vdW-DF2's also tested for a magnet, and the other methods have spin only where it found one. Free molecules and solids were relaxed in rev-vdW-DF2 too, in cells and meshes of their own, and each method has one cutoff for them and the slab. Atoms count as bonded within 1.22 times the sum of their covalent radii plus 0.1 Å, and hollows of different stacking aren't told apart. Wavenumbers are with the slab held still, so by the reduced mass the stretch of a bond to one of its atoms is too low, by up to about half where that atom is much the lighter.", "search": "The learned potential PET-MAD relaxed 112 starts, which were made by docking it at random sites. It then tried 96 changes to the lowest. Another learned potential relaxed 144 more starts. DFT relaxed 2 of the proposed structures.", "known_errors": ["Against 9 binding energies of H, O and small molecules on Ru, Rh and Ir, derived from measurements, the mean absolute error was 0.33 eV (29% of the mean size) in rev-vdW-DF2, 0.49 (43%) in r²SCAN+rVV10, 0.33 (29%) in optB88-vdW and 0.29 (25%) in RPBE. In rev-vdW-DF2, all of them were too strong. RPBE's error is mostly that of NH₃ and two alkanes, which it binds too weakly or not at all. In rev-vdW-DF2, 7 differences between them of over 0.2 eV (0.61 on average) were 25% off, and 100% had the right sign. So rev-vdW-DF2 missed our pass mark (0.2 eV and 25%, with differences under 50% off and 85% right in sign). Trends between faces are barely tested. No measured case had a halogen, a precursor or a large ligand, or was on Mo or a compound.", "In all 26 whole reactions that were checked against tabulated enthalpies (of metal halides, carbonyls and RuO₄), all four methods put the way from the gaseous precursor to the film too far uphill, by a mean 1.6 to 1.9 eV a molecule (47% to 57% of the mean size). Their spread doesn't show this error, and how it's shared among the steps is unknown.", "A random 75 early fragments were searched again, about three times as hard and from another seed. In rev-vdW-DF2 that found a state over 0.1 eV lower (3% of a mean formation energy) in 6 of them, by at most 0.8 eV. The larger ones among them had had about 50 to 65 starts on PET-MAD, where later ones have 112."], "formation_energy_eV": {"reaction": "Al(solid) + 3 CH4(g) + NH3(g) → AlH(N(CH3)3)* + 2.5 H2(g)", "rev-vdW-DF2": 0.74, "r²SCAN+rVV10": 0.88, "optB88-vdW": 0.6, "RPBE": 2.04, "range": "1.44 eV, 135% of their mean size (0.28 eV without RPBE)", "signs": "agree"}, "in_rev-vdW-DF2": {"bonded": "Al to 4 Al; H to 1 Al", "bonds_to_the_slab_Å": {"Al1–Al(s)": [2.62, 2.62, 2.63, 2.71], "H15–Al(s)": [1.72]}, "own_bonds_Å": {"Al1–N6": 2.07, "C2–N6": 1.48, "N6–C7": 1.48, "N6–C11": 1.48, "Al1–H15": 1.79}, "bader_charge_e": -0.41, "bader_charges_e": {"Al1": 0.49, "C2": 0.28, "N6": -1.14, "C7": 0.28, "C11": 0.28}, "work_function_eV": {"clean": 4.22, "with_it": 2.62}, "largest_move_of_a_slab_atom_Å": 0.11, "wavenumbers_cm-1": "43 47 52 117 152 156 234 242 262 281 284 342 411 413 489 495 795 983 986 1036 1050 1079 1080 1211 1230 1230 1388 1390 1398 1422 1430 1431 1431 1450 1451 1460 2918 2920 2926 3006 3007 3008 3034 3037 3039", "structure_Å": "Al1 0.00 0.00 1.67; C2 -1.27 -0.34 4.24; H3 -1.26 -0.37 5.35; H4 -1.97 0.42 3.89; H5 -1.58 -1.32 3.85; N6 0.09 -0.03 3.74; C7 0.52 1.31 4.23; H8 1.52 1.54 3.83; H9 0.56 1.31 5.33; H10 -0.18 2.07 3.87; C11 1.05 -1.07 4.17; H12 2.05 -0.83 3.77; H13 0.74 -2.04 3.78; H14 1.10 -1.11 5.28; H15 1.76 0.37 1.65; Al(s) -0.43 2.02 0.05; Al(s) 2.06 0.41 -0.04; Al(s) -2.00 -0.39 0.00; Al(s) 0.38 -2.02 0.04"}, "run_times": ["a search for a fragment's poses with the learned potential PET-MAD (99 atoms): 640 s on 16 vCPUs (AMD EPYC).", "relaxations with a learned potential, and not DFT (99 atoms): 12 s on one shared H100.", "rev-vdW-DF2 relaxation of a slab, 3 runs (84 to 99 atoms): 53 to 473 s each on 16 vCPUs (AMD EPYC, Intel Xeon).", "rev-vdW-DF2 single point on a slab, with a search for lower electronic states, 3 runs (84 to 99 atoms): 37 to 303 s each on 16 vCPUs (AMD EPYC, Intel Xeon).", "r²SCAN+rVV10 single point on a slab, with a search for lower electronic states, 2 runs (84 to 99 atoms): 130 to 154 s each on 16 vCPUs (AMD EPYC).", "optB88-vdW single point on a slab, with a search for lower electronic states, 2 runs (84 to 99 atoms): 60 to 73 s each on 16 vCPUs (AMD EPYC, Intel Xeon).", "RPBE single point on a slab, with a search for lower electronic states, 2 runs (84 to 99 atoms): 44 to 61 s each on 16 vCPUs (AMD EPYC, Intel Xeon).", "rev-vdW-DF2 force constants of an adsorbate by finite differences in the DFT code, 3 runs (99 atoms): 353 to 723 s each on 16 vCPUs (AMD EPYC, Intel Xeon)."]}